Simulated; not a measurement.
{"formula": "Co3Ir5", "space_group": "C2/c", "property": "magnetic ground state among collinear orders", "method": {"name": "r²SCAN", "program": "dft", "known_error": "On metals of V to Ni other than oxides and halides in our tests, it told rightly whether a magnet has a net moment or is an antiferromagnet in 82 of 96, made strong magnets' net moments 14% too large on average, and gave moments to 13 of 22 that have no magnetic order. Its competing phases and elements may have used any of our builds. Put on one zero, their energies agreed within 0.13 meV per atom in nine of ten, but about one magnetic run in fifty ended in another state."}, "notes": ["The moments are spins alone, and a site's is that within a sphere whose radius is about 0.4 of its atom's shortest bond.", "A label such as Co1 counts that element's sites, in the structure's order.", "The values with spin–orbit coupling rest on a further run, with no atom moved and the spins started along c. All the others leave it out.", "Moments that are too large can reverse the polarisation's sign, as they do in iron.", "r²SCAN puts the magnetic metals Cr, Fe and Co too low in energy beside many of their compounds, so one that has been made can seem unstable, most of all where that element is among its competing phases.", "In our tests r²SCAN made most magnetic metals' net moments too large, a few by over half. A weak moment can be several times too large, and even a large one may not be real."], "caution": "Some of these results are doubtful; see the notes after them.", "structure": {"cell": {"a": 10.066, "b": 9.259, "c": 5.029, "beta": 116.16}, "sites": [["Co", "4e", 0, 0.0432, 0.25], ["Co", "8f", 0.1248, 0.289, 0.4964], ["Ir", "4e", 0, 0.5405, 0.25], ["Ir", "8f", 0.1223, 0.207, 0.0025], ["Ir", "8f", 0.2457, 0.0416, 0.7451]], "relaxed_in": "r²SCAN", "starting_structure": "a calculated one from the Alexandria database"}, "values": {"magnetic_order": "ferromagnetic", "kind_of_order_is_decided_in_this_method": true, "net_moment_μB_per_formula_unit": 7.53, "magnetisation_T": 0.83, "site_moments_μB": {"Co1": 2.01, "Co2": 2.07, "Ir1": 0.22, "Ir2": 0.48, "Ir3": 0.29}, "spin_polarisation_at_fermi_level_percent": -12, "with_spin_orbit": {"sizes_of_spin_moments_μB": {"Co": 2.03, "Ir": {"from": 0.22, "to": 0.46}}, "net_spin_moment_μB_per_formula_unit": 7.4}, "without_it_on_the_same_k_points": {"sizes_of_spin_moments_μB": {"Co": 2.05, "Ir": {"from": 0.22, "to": 0.48}}, "net_spin_moment_μB_per_formula_unit": 7.51}, "list_of_orders": [{"order": "parallel spins", "energy_meV_per_magnetic_atom": 0}, {"order": "spins opposed in none of the Co2–Co2 pairs at 2.61 Å, none of the Co1–Co2 pairs at 2.63 Å and half of the Co1–Co1 pairs at 2.64 Å", "energy_meV_per_magnetic_atom": 32}, {"order": "spins opposed in half of the Co2–Co2 pairs at 2.61 Å, none of the Co1–Co2 pairs at 2.63 Å and none of the Co1–Co1 pairs at 2.64 Å", "energy_meV_per_magnetic_atom": 55}, {"order": "spins opposed in all of the Co2–Co2 pairs at 2.61 Å, none of the Co1–Co2 pairs at 2.63 Å and none of the Co1–Co1 pairs at 2.64 Å", "energy_meV_per_magnetic_atom": 55}]}, "ground_state": {"method": "r²SCAN", "program": "dft", "energy_above_hull_meV_per_atom": 42}, "notes_on_the_results": {"notes": ["By their coarse meshes of k-points, the list's energies can be several meV off.", "The polarisation is averaged over about 0.1 eV, and is negative since it favours the minority spin.", "This is the lowest state found from 15 collinear starts. The list's distances and energies, per Co, are from rougher runs with fewer k-points, on the structure relaxed from parallel spins. With the two compared states relaxed and with the full k-points, the best other state lies 28 meV per Co higher. The list leaves out further states, from +71 up."]}}